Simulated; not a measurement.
{"formula": "LaRhC2", "space_group": "P4_1", "property": "surface energy and work function", "of": {"face": "(0 0 1)", "terminations": ["Rh, with C at 0.67 Å beneath it as cut", "La, with C at 0.63 Å beneath it as cut"]}, "method": {"name": "r²SCAN on a slab", "program": "dft", "known_error": "In our r²SCAN tests, work functions were 0.2 eV too low on average and up to 0.7 (37 faces of 16 crystals), and five elements' mean surface energies within 21% of measurement; compounds' are untested."}, "notes": ["The surface stress is rough: in our test on one face of a metal, it went from 0.8 to 1.9 N/m with the mesh and the thickness.", "The cut breaks 25.2 La–Rh (3.13 to 3.19 Å), 12.6 La–C (2.88 to 2.91 Å) and 6.3 Rh–C (2.07 Å) bonds per nm², for the two new faces together.", "The slab's two sides differ, so its energy and stress are their means, and any pair of numbers is in the order of the terminations.", "The slab is bare and stoichiometric. A learned potential (PET-OMat) chose its cut and starting positions, from which r²SCAN relaxed it, with its middle held. A reconstruction may have been missed, and no other thickness was tried."], "caution": "The crystal's structure or ground state is in some doubt; see the notes after the results.", "structure": {"cell": {"a": 3.981, "c": 15.32}, "sites": [["La", "4a", 0.1509, 0.1501, 0], ["Rh", "4a", 0.34, 0.3512, 0.5938], ["C", "4a", 0.1561, 0.6554, 0.1373], ["C", "4a", 0.3317, 0.3521, 0.4589]], "relaxed_in": "r²SCAN", "starting_structure": "a calculated one from the Materials Project", "slab": {"atoms": 16, "thickness_A": 15.3, "surface_cell": {"a": 3.98, "b": 3.98, "gamma": 90.0}}}, "values": {"mean_surface_energy_J_per_m2": 1.94, "work_function_eV": [4.32, 2.22], "mean_tensile_surface_stress_averaged_over_directions_N_per_m": 0.9, "outer_atoms_move_out_from_slab_middle_A": [{"Rh": -0.19}, {"La": -0.26}]}, "ground_state": {"method": "r²SCAN", "program": "dft", "energy_above_hull_meV_per_atom": 0, "magnetic_order": "none"}, "notes_on_the_results": {"notes": ["Another cut of this face gives 1.87 J/m², as the mean of its two sides.", "The remaining notes are on the crystal's structure and ground state.", "The ground state's bands, in r²SCAN, touch or overlap only slightly, and that functional can close a real gap."]}, "run_times": {"this_property": ["The learned potential PET-OMat, first guess at the structure, which DFT may not use (16 atoms): 7 s on 4 vCPUs (Intel Xeon).", "The learned potential PET-OMat, screening and relaxations of candidate slabs, 4 runs (at most 112 atoms): from 45 s (1 face) to 14 min (12 faces) on 16 vCPUs, summing to 17 min.", "r²SCAN relaxation in a fixed cell, 5 runs (cell with vacuum): from 68 s (16 atoms, 100 k-points, 7 steps) to 3.9 min (64 atoms, 21 k-points, 7 steps) on 16 vCPUs (AMD EPYC), summing to 12 min.", "r²SCAN single point, 9 runs: from 36 s (16 atoms, 980 k-points) to 3.1 min (64 atoms, 40 k-points, cell with vacuum) on 16 vCPUs (AMD EPYC), summing to 15 min.", "r²SCAN single point with band energies (64 atoms, 40 k-points, bands at 22 k-points, cell with vacuum): 4.8 min on 16 vCPUs (AMD EPYC).", "Together these used 13 vCPU-hours.", "These runs were for 5 cuts of its faces together."]}}